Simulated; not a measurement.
{"formula": "La2Au4Zn3Ga", "space_group": "P-4m2", "property": "relaxed structure and formation energy", "method": {"name": "r²SCAN", "program": "our DFT code", "known_error": "On alloys and other crystals with few anions or none in our tests, it missed measured formation enthalpies by 0.05 eV per atom and volumes by 1.5% on average. Its competing phases and elements may have used any of our builds. Put on one zero, their energies agreed within 0.13 meV per atom in nine of ten, but about one magnetic run in fifty ended in another state."}, "notes": ["A learned potential took the relaxation's first steps, and DFT finished it. No distortion of lower symmetry was looked for, except any that an order of spins or orbitals brings, so the crystal may be unstable against one.", "The values with spin–orbit coupling rest on a further run, with no atom moved. All the others leave it out. In our tests on six compounds, our DFT code and VASP differed by 0.01 eV per atom on average in the coupling's effect on the formation energy.", "The hull is built from a list of measured and predicted phases of these elements, in the same method. Most of those were relaxed by a learned potential and then loosely by DFT, which in a few left the potential's cell as it was.", "In our tests the cohesive energies of 22 transition metals missed by 0.4 eV per atom on average, and a compound carries its elements' errors in proportion.", "The states at the Fermi level are averaged over about 0.1 eV.", "A label such as Au1 counts that element's sites, in the structure's order.", "The formation energy is relative to double hcp La, fcc Au, hcp Zn and α-Ga.", "Our list of phases has no other structure of this formula, so none was compared."], "structure": {"cell": {"a": 4.532, "c": 10.084}, "sites": [["La", "2g", 0, 0.5, 0.2508], ["Au", "1a", 0, 0, 0], ["Au", "1b", 0.5, 0.5, 0], ["Au", "2g", 0, 0.5, 0.6267], ["Zn", "1c", 0.5, 0.5, 0.5], ["Zn", "2g", 0, 0.5, 0.8756], ["Ga", "1d", 0, 0, 0.5]], "relaxed_in": "r²SCAN", "before_relaxation": {"source": "a calculated one from the Alexandria database", "space_group": "P-4m2", "cell": {"a": 4.45, "c": 10.74}, "sites": [["La", "2g", 0, 0.5, 0.2573], ["Au", "1a", 0, 0, 0], ["Au", "1b", 0.5, 0.5, 0], ["Au", "2g", 0, 0.5, 0.6321], ["Zn", "1c", 0.5, 0.5, 0.5], ["Zn", "2g", 0, 0.5, 0.8695], ["Ga", "1d", 0, 0, 0.5]]}}, "values": {"formation_energy_eV_per_atom": -0.649, "energy_above_hull_meV_per_atom": 11, "cohesive_energy_eV_per_atom": 3.53, "band_gap_eV": 0.0, "states_at_fermi_level_per_eV_per_atom": 0.62, "unenhanced_sommerfeld_coefficient_mJ_per_K2_per_mol_of_atoms": 1.46, "density_g_per_cm3": 10.67, "volume_Å3_per_atom": 20.72, "magnetic_order": "none", "formation_energy_with_spin_orbit_eV_per_atom": -0.671, "band_gap_with_spin_orbit_eV": 0.0, "states_at_fermi_level_with_spin_orbit_per_eV_per_atom": 0.61, "dimensions_of_bonding": 3, "is_polar": false, "nearest_neighbours_Å": {"Au–Zn": 2.51, "Au–Ga": 2.6, "La–Zn": 3.38}, "neighbours": {"La": "6 Zn (2 at 3.38 and 4 at 3.45 Å), 2 Ga at 3.38 Å and 8 Au (4 at 3.40 and 4 at 3.43 Å)", "Au1 and Au2": "4 Zn at 2.59 Å, 4 Au at 3.20 Å and 4 La at 3.40 Å", "Au3": "3 Zn (1 at 2.51 and 2 at 2.60 Å), 2 Ga at 2.60 Å and 4 La at 3.43 Å", "Zn1": "4 Au at 2.60 Å, 4 Ga at 3.20 Å and 4 La at 3.38 Å", "Zn2": "5 Au (1 at 2.51 and 4 at 2.59 Å) and 4 La at 3.45 Å", "Ga": "4 Au at 2.60 Å, 4 Zn at 3.20 Å and 4 La at 3.38 Å"}, "lowest_mixture_of_other_formulas": [{"formula": "La2Au6Zn3", "space_group": "R-3c", "share_of_atoms": 0.49, "formation_energy_eV_per_atom": -0.661, "structure_is_by_analogy": true}, {"formula": "LaAuGa", "space_group": "Imm2", "share_of_atoms": 0.257, "formation_energy_eV_per_atom": -0.905, "structure_is_from": "Alexandria"}, {"formula": "LaAu2Zn9", "space_group": "I4_1/amd", "share_of_atoms": 0.217, "formation_energy_eV_per_atom": -0.356, "structure_is_from": "Alexandria"}, {"formula": "La2Au3ZnGa4", "space_group": "P-4m2", "share_of_atoms": 0.036, "formation_energy_eV_per_atom": -0.728, "structure_is_from": "Alexandria"}], "energy_above_that_mixture_meV_per_atom": 11}, "notes_on_the_results": {"notes": ["No lower state came from starting with parallel or opposed spins."]}, "run_times": {"relaxation_and_ground_state": ["The learned potential PET-MAD, first guess at the structure, which DFT may not use (10 atoms): 12 s on 4 vCPUs (AMD EPYC).", "Our DFT code, r²SCAN single point, 8 runs (10 atoms): from 13 s (192 k-points, light settings) to 54 s (192 k-points, spin-polarised, light settings) on 4 vCPUs, summing to 3.9 min.", "Our DFT code, r²SCAN single point, 4 runs (20 atoms, spin-polarised, light settings): from 17 s (98 k-points) to 27 s (96 k-points) on 16 vCPUs (AMD EPYC), summing to 89 s.", "Our DFT code, r²SCAN relaxation (10 atoms, 192 k-points, 5 steps): 12 s on 16 vCPUs (AMD EPYC).", "Our DFT code, r²SCAN single point with band energies (10 atoms, 216 k-points, bands at 121 k-points): 14 s on 16 vCPUs (AMD EPYC).", "Our DFT code, r²SCAN single point with density of states (10 atoms, 147 k-points, 1,176-point k-mesh for the density of states): 13 s on 16 vCPUs (AMD EPYC).", "Our DFT code, r²SCAN+SOC single point with density of states (10 atoms, 147 k-points, 1,176-point k-mesh for the density of states): 45 s on 16 vCPUs (AMD EPYC).", "Together these used 63 vCPU-minutes."]}}